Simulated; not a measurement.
{"formula": "Y2PtIn", "space_group": "P4/mmm", "property": "plasma frequency and Fermi velocity", "method": {"name": "r²SCAN", "program": "The DFT code and BoltzTraP2 26.3.1", "known_error": "In our tests on 28 metals, its plasma frequencies missed the measured ones by 13% in the median and were mostly too high, most of all in the magnets Fe and FeSn, at 1.7 and 2.6 times the measured."}, "notes": ["BoltzTraP2 interpolated the bands from 495 irreducible k-points. The sums over the Fermi surface are at 300 K, without spin–orbit coupling. The plasma frequency is Drude's, unscreened. All electrons are taken to have one mean free path λ, which isn't calculated. Correlations that make electrons heavier are left out."], "values": {"plasma_frequency_eV": 4.88, "rms_fermi_velocity_1e5_m_per_s": 6.63, "resistivity_times_mean_free_path_1e-16_ohm_m2": 14.1, "lowest_plasma_frequency_eV": 4.7, "highest_plasma_frequency_eV": 4.97, "resistivity_times_mean_free_path_along_best_axis_1e-16_ohm_m2": 13.6, "resistivity_times_mean_free_path_along_worst_axis_1e-16_ohm_m2": 15.2}, "structure": {"cell": {"a": 3.522, "c": 7.74}, "sites": [["Y", "2g", 0, 0, 0.218], ["Pt", "1c", 0.5, 0.5, 0], ["In", "1d", 0.5, 0.5, 0.5]], "relaxed_in": "r²SCAN", "starting_structure": "a calculated one from the Alexandria database"}, "ground_state": {"method": "r²SCAN", "program": "dft", "energy_above_hull_meV_per_atom": 58, "magnetic_order": "none"}, "notes_on_the_results": {"notes": ["The plasma frequency is 4.97 eV in the ab plane and 4.70 along c, with a root mean square of 4.88. On their own k-mesh, these sums have 0.50 states per eV and atom at the Fermi level.", "The resistivity times λ is 13.6 × 10⁻¹⁶ Ω m² in the ab plane and 15.2 along c, with a harmonic mean of 14.1."]}, "run_times": {"this_property": ["r²SCAN single point with band energies, 5 runs (4 atoms, 486 k-points): from 8 s (bands at 84 k-points) to 19 s (bands at 495 k-points) on 4 vCPUs (AMD EPYC), summing to 76 s.", "BoltzTraP2, band interpolation and Boltzmann transport, 3 runs (4 atoms, 5 bands): from 7 s (196 irreducible k-points) to 11 s (495 irreducible k-points) on 4 vCPUs (AMD EPYC), summing to 27 s.", "Together these used 6.9 vCPU-minutes."]}}